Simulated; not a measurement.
{"formula": "Sr4IrCl3", "space_group": "P2/c", "property": "electric field gradients and quadrupole couplings", "method": {"name": "r²SCAN+rVV10", "program": "our DFT code", "known_error": "In our tests on 74 crystals, 83 quadrupole couplings of various elements lay typically 10% from the measured ones, and within 25% four times in five, though small ones can be far off."}, "notes": ["The gradients are for atoms at rest. Vzz is the tensor's principal value of largest size. A coupling is the size of eQVzz/h, for the isotope's tabulated quadrupole moment Q (Stone, IAEA, INDC(NDS)-0833, 2021). A site's number counts its element's sites in the structure's order. The gradients are calculated with harder PAW data than usual, which can change the gradients at elements other than Ir by about a tenth.", "Spin–orbit coupling is left out, which can move the gradients at and beside Ir. In our tests it moved some heavy elements' by next to nothing, and Bi's in Bi₂Se₃ by over half.", "The gradient at Ir is less sure than the known error says. In our repeats of gradients over 0.3 × 10²¹ V/m² that passed our other checks, our DFT code's and VASP's sizes differed by over a quarter at 17 of 48 sites of Ni and 12 of 44 of Ir, against 4% of all others."], "caution": "Some of these results are doubtful; see the notes after them.", "values": {"sites": {"Sr1": {"Vzz_1e21_V_per_m2": -6.61, "asymmetry": 0.59, "isotope": "87Sr", "quadrupole_coupling_size_MHz": 48.8, "highest_NQR_line_MHz": 7.89}, "Sr2": {"Vzz_1e21_V_per_m2": -4.13, "asymmetry": 0.36, "isotope": "87Sr", "quadrupole_coupling_size_MHz": 30.5, "highest_NQR_line_MHz": 5.02}, "Cl1": {"Vzz_1e21_V_per_m2": 0.9, "asymmetry": 0.3, "isotope": "35Cl", "quadrupole_coupling_size_MHz": 1.78, "highest_NQR_line_MHz": 0.901}, "Cl2": {"Vzz_1e21_V_per_m2": -1.14, "asymmetry": 0.98, "isotope": "35Cl", "quadrupole_coupling_size_MHz": 2.26, "highest_NQR_line_MHz": 1.3}, "Cl3": {"Vzz_1e21_V_per_m2": -1.34, "asymmetry": 0.6, "isotope": "35Cl", "quadrupole_coupling_size_MHz": 2.66, "highest_NQR_line_MHz": 1.4}}}, "structure": {"cell": {"a": 7.47, "b": 9.131, "c": 7.443, "beta": 108.26}, "sites": [["Sr", "4g", 0.231, 0.1003, 0.4927], ["Sr", "4g", 0.2292, 0.349, 0.9666], ["Ir", "2e", 0, 0.877, 0.25], ["Cl", "2e", 0, 0.3973, 0.25], ["Cl", "2f", 0.5, 0.1648, 0.25], ["Cl", "2f", 0.5, 0.5669, 0.25]], "relaxed_in": "r²SCAN+rVV10", "starting_structure": "a guess, made by putting other elements into a known structure and scaling its cell"}, "ground_state": {"method": "r²SCAN+rVV10", "program": "our DFT code", "energy_above_hull_meV_per_atom": 98, "magnetic_order": "none"}, "notes_on_the_results": {"notes": ["By Löwdin's projections, Ir's d orbitals hold 8.34 electrons, and dxy + dx²−y² − (dxz + dyz)/2 − dz² is −0.01, with z along the axis of Vzz. These counts move charge from anions to cations, so they compare only between sites with like neighbours, and to about 0.03 electron. A positive imbalance makes Vzz more positive, but uneven p orbitals, which aren't counted, often outweigh it.", "At Sr1, Sr2, Cl1, Cl2 and Cl3, a coarser mesh of k-points may change the gradient by up to a quarter, or by 0.04 × 10²¹ V/m² where it is small.", "Where the asymmetry is near 1, Vzz's sign and axis say little.", "The remaining notes are on the crystal's structure and ground state.", "The crystal's relaxation moved far from the starting structure.", "The ground state's bands, in r²SCAN+rVV10, touch or overlap only slightly, and that functional can close a real gap."]}, "run_times": {"this_property": ["Our DFT code, r²SCAN+rVV10 single point with electric field gradients, 2 runs (16 atoms, 800 eV cutoff): 1.9 min (192 k-points) and 3.9 min (384 k-points) on 16 vCPUs (Intel Xeon).", "Our DFT code, r²SCAN+rVV10 single point (16 atoms, 192 k-points): 40 s on 16 vCPUs (Intel Xeon).", "Together these used 1.7 vCPU-hours."]}}